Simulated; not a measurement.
{"formula": "KCu7CdO2(SeO3)2Cl9", "space_group": "P6_3/mmc", "property": "Bader charges", "method": {"name": "r²SCAN+U (U = 3 eV on Cu), with Bader's analysis of the density", "program": "our DFT code", "known_error": "In our tests on over 100 crystals, our DFT code's and VASP's mean charges of an element differed by 0.01 e in the median, and by about 0.3 e at most, in perchlorates, where our DFT code's match a calculation with all the electrons."}, "notes": ["Sites are numbered by element in the order of the structure's list, and are given only where an element's atoms differ by 0.05 e or more.", "A Bader charge is not an oxidation state: in a salt it's usually smaller, and in an alloy it also counts how the atoms share the space.", "Our own script averages the atoms' charges, and gives any maximum of the density on a bond between two like atoms of a non-metal or metalloid to those atoms.", "The remaining notes are on the crystal's structure and ground state.", "In our tests on five chlorides and bromides, the gap in r²SCAN with a U was up to 1.5 eV too narrow.", "r²SCAN+U can choose the wrong magnetic order, or give one to a crystal that really has none."], "caution": "The crystal's structure or ground state is in some doubt; see the notes after the results.", "structure": {"cell": {"a": 8.792, "c": 15.595}, "sites": [["K", "2b", 0, 0, 0.25], ["Cu", "2c", "1/3", "2/3", 0.25], ["Cu", "12k", 0.4525, 0.905, 0.0913], ["Cd", "2a", 0, 0, 0], ["O", "4f", "1/3", "2/3", 0.1267], ["O", "12k", 0.4311, 0.8622, 0.5456], ["Se", "4f", "1/3", "2/3", 0.5988], ["Cl", "6h", 0.4927, 0.9854, 0.25], ["Cl", "12k", 0.1395, 0.279, 0.0997]], "relaxed_in": "r²SCAN+U (U = 3 eV on Cu)", "starting_structure": "a measured one from the Crystallography Open Database"}, "values": {"mean_charges_e": {"K": 0.88, "Cu": 1.21, "Cd": 1.23, "O": -1.12, "Se": 2.12, "Cl": -0.65}, "charges_of_unlike_sites_e": {"Cu1": 1.14, "Cu2": 1.23}, "mean_basin_volumes_Å3": {"K": 21.9, "Cu": 10.1, "Cd": 15.8, "O": 12.8, "Se": 17.5, "Cl": 29.5}}, "ground_state": {"method": "r²SCAN+U", "program": "our DFT code", "energy_above_hull_meV_per_atom": 5, "magnetic_order": "antiferromagnetic"}, "notes_on_the_results": {"notes": ["The basins leave out 2% of the cell, where the density is under 0.001 electrons per bohr³.", "The remaining notes are on the crystal's structure and ground state.", "In its magnetic order, a distortion strains the crystal by up to 0.3% and shifts atoms by up to 0.03 Å, which is averaged out in the structure that is given."]}, "run_times": {"this_property": ["Our DFT code, r²SCAN+U single point with Bader charges (56 atoms, 50 k-points, spin-polarised): 21 min on 16 vCPUs (Intel Xeon)."]}}